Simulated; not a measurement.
{"formula": "La4YMg2", "space_group": "R-3m", "property": "plasma frequency and Fermi velocity", "method": {"name": "r²SCAN", "program": "The DFT code and BoltzTraP2 26.3.1", "known_error": "In our tests on 28 metals, its plasma frequencies missed the measured ones by 13% in the median and were mostly too high, most of all in the magnets Fe and FeSn, at 1.7 and 2.6 times the measured."}, "notes": ["BoltzTraP2 interpolated the bands from 663 irreducible k-points. The sums over the Fermi surface are at 300 K, without spin–orbit coupling. The plasma frequency is Drude's, unscreened. All electrons are taken to have one mean free path λ, which isn't calculated. Correlations that make electrons heavier are left out."], "values": {"plasma_frequency_eV": 2.64, "rms_fermi_velocity_1e5_m_per_s": 2.89, "resistivity_times_mean_free_path_1e-16_ohm_m2": 21.4, "lowest_plasma_frequency_eV": 2.32, "highest_plasma_frequency_eV": 2.79, "resistivity_times_mean_free_path_along_best_axis_1e-16_ohm_m2": 19.1, "resistivity_times_mean_free_path_along_worst_axis_1e-16_ohm_m2": 28.3}, "structure": {"cell": {"a": 5.637, "c": 25.542}, "sites": [["La", "6c", 0, 0, 0.1554], ["La", "6c", 0, 0, 0.4224], ["Y", "3a", 0, 0, 0], ["Mg", "6c", 0, 0, 0.2894]], "relaxed_in": "r²SCAN", "starting_structure": "a calculated one from the Alexandria database"}, "ground_state": {"method": "r²SCAN", "program": "dft", "energy_above_hull_meV_per_atom": 61, "magnetic_order": "none"}, "notes_on_the_results": {"notes": ["The plasma frequency is 2.79 eV in the ab plane and 2.32 along c, with a root mean square of 2.64. On their own k-mesh, these sums have 1.07 states per eV and atom at the Fermi level.", "The resistivity times λ is 19.1 × 10⁻¹⁶ Ω m² in the ab plane and 28.3 along c, with a harmonic mean of 21.4."]}, "run_times": {"this_property": ["r²SCAN single point with band energies, 2 runs (7 atoms, 196 k-points): 16 s (bands at 40 k-points) and 21 s (bands at 98 k-points) on 4 vCPUs (AMD EPYC).", "r²SCAN single point with band energies, 5 runs (7 atoms, 196 k-points): from 10 s (bands at 264 k-points) to 23 s (bands at 320 k-points) on 16 vCPUs (AMD EPYC), summing to 90 s.", "BoltzTraP2, band interpolation and Boltzmann transport, 4 runs (7 atoms, 6 bands): from 3 s (40 irreducible k-points) to 6 s (663 irreducible k-points) on 4 vCPUs (AMD EPYC), summing to 15 s.", "Together these used 27 vCPU-minutes."]}}